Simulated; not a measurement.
{"material": "β-Al₁.₂₅In₀.₂₅Ga₀.₅O₃/β-Ga₂O₃ on β-Al₀.₇₅In₀.₂₅GaO₃(001)", "family": "junctions of β-Ga₂O₃'s alloys", "design": {"substrate": "beta-Al0.75In0.25GaO3", "face": "001", "first": "beta-Al1.25In0.25Ga0.5O3", "second": "beta-Ga2O3"}, "junction": "β-Al₁.₂₅In₀.₂₅Ga₀.₅O₃/β-Ga₂O₃ on β-Al₀.₇₅In₀.₂₅GaO₃(001)", "structure": "β-gallia", "substrate": "β-Al₀.₇₅In₀.₂₅GaO₃", "face": "(001)", "method": {"program": "dft", "version": "0.2.0 for most permittivities and relaxations of superlattices", "settings": "PAW at 520 eV. Each layer is relaxed in r²SCAN as a strained bulk crystal. Its band edges are those of a dielectric-dependent hybrid, which is PBE0 with its share of exact exchange set once to the inverse of the layer's electronic permittivity in r²SCAN. r²SCAN adds the shifts from a finer k-mesh and from spin–orbit coupling. The potentials at the atoms of an r²SCAN superlattice line up the two layers, whose middles are held while the interfaces relax, and the barriers are the mean of its two interfaces'."}, "check_against_measurements": {"summary": "The barrier for electrons was compared with 10 measured junctions of β-(Al,Ga)₂O₃ on β-Ga₂O₃ (Bhuiyan et al., 2020, 2021 and 2023; Wakabayashi et al., 2018), each a valence offset from photoemission plus measured gaps, with up to 52% Al, which was rounded to eighths. Its mean error was 0.07 eV in a value and 0.12 eV in a change between two junctions, but nine of the ten come from one laboratory and are uncertain by 0.15 to 0.2 eV, and four are on (100), which isn't offered here since its calculated value depends by up to 0.2 eV on where the alloy's cell is cut. The barrier for holes, on which the type of alignment rests, failed its check, and the face's effect, alloys with In or more Al, other substrates and the gaps are unchecked.", "properties": {"barrier for electrons": {"bar": "met", "least_change_taken_as_resolved": "0.2 eV"}}, "failed": {"barrier for holes": "an error in a change of 0.133 eV, against a bar of 0.06 and 0.125 for predicting no change"}}, "warnings": "An alloy is one small ordered cell, the interfaces are undoped, and the atoms don't vibrate. Whether a layer could be grown, or would relax its strain, separate or take another structure, is untested.", "definitions": "The barrier for electrons is the second layer's conduction edge less the first's, and that for holes is the first's valence edge less the second's. Of the four methods, the last is the result, and the only one that the check against measurements speaks of. The substrate only sets the lattice in the plane. Strain is positive under tension, against a lattice that in an alloy is interpolated linearly between calculated ones.", "barriers_from_the_first_layer_into_the_second_eV": {"r²SCAN": {"electrons": -0.599, "holes": 0.059}, "HSE06": {"electrons": -0.515, "holes": 0.029}, "dielectric-dependent hybrid": {"electrons": -0.65, "holes": -0.233}, "that hybrid with spin–orbit coupling": {"electrons": -0.65, "holes": -0.233}}, "calculated_alignment": "straddling (type I)", "layers": [{"material": "β-Al₁.₂₅In₀.₂₅Ga₀.₅O₃", "is_an_ordered_model_of_an_alloy": true, "strains_along_the_cell_vectors_in_the_plane_percent": [0.91, 1.06], "principal_strains_in_the_plane_percent": [0.91, 1.06], "strain_along_the_growth_percent": -0.29, "mean_bonds_A": {"In–O": 2.134, "Al–O": 1.962, "Al–O in tetrahedra": 1.788, "Ga–O in tetrahedra": 1.844}, "electronic_permittivity_r2scan": 3.31, "share_of_exact_exchange": 0.302, "orbitals_of_the_edges_r2scan": {"valence": {"O 2p": 0.978, "Al 3p": 0.013}, "conduction": {"O 2s": 0.276, "O 2p": 0.113, "In 5s": 0.172, "In 5p": 0.006, "Al 3s": 0.158, "Al 3p": 0.015, "Ga 4s": 0.255}}, "gap_eV": {"r²SCAN": 3.561, "HSE06": 4.655, "dielectric-dependent hybrid": 5.921, "that hybrid with spin–orbit coupling": 5.922}, "structure_before_relaxing_A": {"symbols": ["O", "O", "O", "O", "O", "O", "O", "O", "O", "O", "O", "O", "In", "Al", "Al", "Al", "Al", "Ga", "Al", "Ga"], "cell": [[12.268, 0.0, 0.0], [0.0, 3.037, 0.0], [-1.330168, 0.0, 5.552072]], "positions": [[1.877902, 0.0, 0.610728], [8.011902, 1.5185, 0.610728], [5.743075, 0.0, 1.426883], [11.877075, 1.5185, 1.426883], [9.564353, 0.0, 2.426256], [3.430353, 1.5185, 2.426256], [1.37348, 0.0, 3.125817], [7.50748, 1.5185, 3.125817], [5.194757, 0.0, 4.12519], [-0.939243, 1.5185, 4.12519], [9.059931, 0.0, 4.941344], [2.925931, 1.5185, 4.941344], [7.679207, 0.0, 1.743351], [1.545207, 1.5185, 1.743351], [3.258625, 0.0, 3.808722], [9.392625, 1.5185, 3.808722], [10.891196, 0.0, 1.138175], [4.757196, 1.5185, 1.138175], [0.046637, 0.0, 4.413897], [6.180637, 1.5185, 4.413897]]}, "structure_after_relaxing_A": {"symbols": ["O", "O", "O", "O", "O", "O", "O", "O", "O", "O", "O", "O", "In", "Al", "Al", "Al", "Al", "Ga", "Al", "Ga"], "cell": [[12.268, 0.0, 0.0], [0.0, 3.037, 0.0], [-1.344084, 0.0, 5.56894]], "positions": [[1.772451, 0.0, 0.628131], [8.070952, 1.5185, 0.432784], [5.584153, -0.0, 1.355746], [11.903052, 1.5185, 1.472309], [9.766043, 0.0, 2.532282], [3.277161, 1.5185, 2.393946], [1.318326, 0.0, 3.160206], [7.622484, 1.5185, 3.313328], [5.038096, -0.0, 4.027125], [-0.847028, 1.5185, 4.204603], [9.299278, 0.0, 5.04794], [2.874311, 1.5185, 4.842364], [7.692839, 0.0, 1.776809], [1.466508, 1.5185, 1.759074], [3.153143, -0.0, 3.738252], [9.55518, 1.5185, 3.935725], [11.010451, 0.0, 1.21599], [4.589039, 1.5185, 1.061339], [0.042589, 0.0, 4.459365], [6.050136, 1.5185, 4.33208]]}}, {"material": "β-Ga₂O₃", "is_an_ordered_model_of_an_alloy": false, "strains_along_the_cell_vectors_in_the_plane_percent": [0.11, -0.07], "principal_strains_in_the_plane_percent": [-0.07, 0.11], "strain_along_the_growth_percent": -0.04, "mean_bonds_A": {"Ga–O": 1.998, "Ga–O in tetrahedra": 1.844}, "electronic_permittivity_r2scan": 3.77, "share_of_exact_exchange": 0.265, "orbitals_of_the_edges_r2scan": {"valence": {"O 2p": 0.986, "Ga 4p": 0.005, "Ga 3d": 0.007}, "conduction": {"O 2s": 0.318, "O 2p": 0.009, "Ga 4s": 0.66, "Ga 4p": 0.012}}, "gap_eV": {"r²SCAN": 3.021, "HSE06": 4.169, "dielectric-dependent hybrid": 5.039, "that hybrid with spin–orbit coupling": 5.039}, "structure_before_relaxing_A": {"symbols": ["O", "O", "O", "O", "O", "O", "O", "O", "O", "O", "O", "O", "Ga", "Ga", "Ga", "Ga", "Ga", "Ga", "Ga", "Ga"], "cell": [[12.268, 0.0, 0.0], [0.0, 3.037, 0.0], [-1.386424, 0.0, 5.640259]], "positions": [[1.871713, 0.0, 0.620428], [8.005713, 1.5185, 0.620428], [5.728617, 0.0, 1.449547], [11.862617, 1.5185, 1.449547], [9.539769, 0.0, 2.464793], [3.405769, 1.5185, 2.464793], [1.341807, 0.0, 3.175466], [7.475807, 1.5185, 3.175466], [5.152959, 0.0, 4.190712], [-0.981041, 1.5185, 4.190712], [9.009862, 0.0, 5.01983], [2.875862, 1.5185, 5.01983], [7.661543, 0.0, 1.771041], [1.527543, 1.5185, 1.771041], [3.220033, 0.0, 3.869218], [9.354033, 1.5185, 3.869218], [10.879663, 0.0, 1.156253], [4.745663, 1.5185, 1.156253], [0.001913, 0.0, 4.484006], [6.135913, 1.5185, 4.484006]]}, "structure_after_relaxing_A": {"symbols": ["O", "O", "O", "O", "O", "O", "O", "O", "O", "O", "O", "O", "Ga", "Ga", "Ga", "Ga", "Ga", "Ga", "Ga", "Ga"], "cell": [[12.268, 0.0, 0.0], [0.0, 3.037, 0.0], [-1.385387, 0.0, 5.639052]], "positions": [[1.862888, 0.0, 0.61479], [7.996888, 1.5185, 0.61479], [5.734444, 0.0, 1.445572], [11.868444, 1.5185, 1.445572], [9.536376, 0.0, 2.46083], [3.402376, 1.5185, 2.46083], [1.346237, 0.0, 3.178222], [7.480237, 1.5185, 3.178222], [5.148168, 0.0, 4.19348], [-0.985832, 1.5185, 4.19348], [9.019725, 0.0, 5.024262], [2.885725, 1.5185, 5.024262], [7.645606, 0.0, 1.773461], [1.511606, 1.5185, 1.773461], [3.237007, 0.0, 3.865591], [9.371007, 1.5185, 3.865591], [10.873993, 0.0, 1.158035], [4.739993, 1.5185, 1.158035], [0.00862, 0.0, 4.481017], [6.14262, 1.5185, 4.481017]]}}], "superlattice": {"thicknesses_A": {"β-Al₁.₂₅In₀.₂₅Ga₀.₅O₃": 13.9, "β-Ga₂O₃": 14.1}, "atoms_held": [1, 4, 7, 10, 13, 16, 19, 21, 23, 25, 26, 28, 31, 34, 37, 39, 41, 44, 46, 48, 51, 53, 54, 56, 58, 60, 63, 66, 69, 72, 75, 78, 80, 82, 85, 88, 91, 93, 95, 98], "structure_before_relaxing_A": {"symbols": ["O", "O", "O", "O", "O", "O", "O", "O", "O", "O", "O", "O", "O", "O", "O", "O", "O", "O", "O", "O", "O", "O", "O", "O", "O", "O", "O", "O", "O", "O", "In", "In", "In", "Al", "Al", "Al", "Al", "Al", "Al", "Al", "Al", "Al", "Al", "Ga", "Ga", "Ga", "Al", "Al", "Ga", "Ga", "O", "O", "O", "O", "O", "O", "O", "O", "O", "O", "O", "O", "O", "O", "O", "O", "O", "O", "O", "O", "O", "O", "O", "O", "O", "O", "O", "O", "O", "O", "Ga", "Ga", "Ga", "Ga", "Ga", "Ga", "Ga", "Ga", "Ga", "Ga", "Ga", "Ga", "Ga", "Ga", "Ga", "Ga", "Ga", "Ga", "Ga", "Ga"], "cell": [[12.268, 0.0, 0.0], [0.0, 3.037, 0.0], [5.444322, 0.0, 28.01998]], "positions": [[1.772451, 0.0, 0.628131], [12.696367, 0.0, 6.197071], [11.352283, 0.0, 11.766011], [8.070952, 1.5185, 0.432784], [6.726868, 1.5185, 6.001724], [5.382784, 1.5185, 11.570664], [5.584153, 0.0, 1.355746], [4.240069, 0.0, 6.924686], [2.895985, 0.0, 12.493626], [11.903052, 1.5185, 1.472309], [10.558968, 1.5185, 7.041249], [9.214884, 1.5185, 12.610189], [9.766043, 0.0, 2.532282], [8.421959, 0.0, 8.101222], [7.077875, 0.0, 13.670162], [3.277161, 1.5185, 2.393946], [1.933077, 1.5185, 7.962886], [12.856993, 1.5185, 13.531826], [1.318326, 0.0, 3.160206], [12.242242, 0.0, 8.729146], [7.622484, 1.5185, 3.313328], [6.2784, 1.5185, 8.882268], [5.038096, 0.0, 4.027125], [3.694012, 0.0, 9.596065], [11.420972, 1.5185, 4.204603], [10.076888, 1.5185, 9.773543], [9.299278, 0.0, 5.04794], [7.955194, 0.0, 10.61688], [2.874311, 1.5185, 4.842364], [13.798227, 1.5185, 10.411304], [7.692839, 0.0, 1.776809], [6.348755, 0.0, 7.345749], [5.004671, 0.0, 12.914689], [1.466508, 1.5185, 1.759074], [12.390424, 1.5185, 7.328014], [11.04634, 1.5185, 12.896954], [3.153143, 0.0, 3.738252], [1.809059, 0.0, 9.307192], [9.55518, 1.5185, 3.935725], [8.211096, 1.5185, 9.504665], [11.010451, 0.0, 1.21599], [9.666367, 0.0, 6.78493], [8.322283, 0.0, 12.35387], [4.589039, 1.5185, 1.061339], [3.244955, 1.5185, 6.630279], [14.168871, 1.5185, 12.199219], [12.310589, 0.0, 4.459365], [10.966505, 0.0, 10.028305], [6.050136, 1.5185, 4.33208], [4.706052, 1.5185, 9.90102], [10.077985, 0.0, 17.356666], [8.692598, 0.0, 22.995718], [3.943985, 1.5185, 17.356666], [14.826598, 1.5185, 22.995718], [13.949541, 0.0, 18.187448], [12.564154, 0.0, 23.8265], [7.815541, 1.5185, 18.187448], [6.430154, 1.5185, 23.8265], [5.483473, 0.0, 19.202706], [16.366086, 0.0, 24.841758], [11.617473, 1.5185, 19.202706], [10.232086, 1.5185, 24.841758], [10.946721, 0.0, 14.281046], [9.561334, 0.0, 19.920098], [8.175947, 0.0, 25.55915], [4.812721, 1.5185, 14.281046], [15.695334, 1.5185, 19.920098], [14.309947, 1.5185, 25.55915], [14.748652, 0.0, 15.296304], [13.363265, 0.0, 20.935356], [11.977878, 0.0, 26.574408], [8.614652, 1.5185, 15.296304], [7.229265, 1.5185, 20.935356], [5.843878, 1.5185, 26.574408], [6.352209, 0.0, 16.127086], [4.966822, 0.0, 21.766138], [15.849435, 0.0, 27.40519], [12.486209, 1.5185, 16.127086], [11.100822, 1.5185, 21.766138], [9.715435, 1.5185, 27.40519], [15.860703, 0.0, 18.515337], [14.475316, 0.0, 24.154389], [9.726703, 1.5185, 18.515337], [8.341316, 1.5185, 24.154389], [12.837491, 0.0, 14.968415], [11.452104, 0.0, 20.607467], [10.066717, 0.0, 26.246519], [6.703491, 1.5185, 14.968415], [5.318104, 1.5185, 20.607467], [16.200717, 1.5185, 26.246519], [6.82109, 0.0, 17.899911], [5.435703, 0.0, 23.538963], [12.95509, 1.5185, 17.899911], [11.569703, 1.5185, 23.538963], [9.609104, 0.0, 15.583841], [8.223717, 0.0, 21.222893], [6.83833, 0.0, 26.861945], [3.475104, 1.5185, 15.583841], [14.357717, 1.5185, 21.222893], [12.97233, 1.5185, 26.861945]]}, "structure_after_relaxing_A": {"symbols": ["O", "O", "O", "O", "O", "O", "O", "O", "O", "O", "O", "O", "O", "O", "O", "O", "O", "O", "O", "O", "O", "O", "O", "O", "O", "O", "O", "O", "O", "O", "In", "In", "In", "Al", "Al", "Al", "Al", "Al", "Al", "Al", "Al", "Al", "Al", "Ga", "Ga", "Ga", "Al", "Al", "Ga", "Ga", "O", "O", "O", "O", "O", "O", "O", "O", "O", "O", "O", "O", "O", "O", "O", "O", "O", "O", "O", "O", "O", "O", "O", "O", "O", "O", "O", "O", "O", "O", "Ga", "Ga", "Ga", "Ga", "Ga", "Ga", "Ga", "Ga", "Ga", "Ga", "Ga", "Ga", "Ga", "Ga", "Ga", "Ga", "Ga", "Ga", "Ga", "Ga"], "cell": [[12.268, 0.0, 0.0], [0.0, 3.037, 0.0], [5.444322, 0.0, 28.01998]], "positions": [[1.783908, 0.0, 0.677914], [12.696367, 0.0, 6.197071], [11.365622, -0.0, 11.750449], [8.135678, 1.5185, 0.421683], [6.726868, 1.5185, 6.001724], [5.357108, 1.5185, 11.563808], [5.596139, 0.0, 1.374864], [4.240069, 0.0, 6.924686], [2.854703, -0.0, 12.491769], [11.895506, 1.5185, 1.441884], [10.558968, 1.5185, 7.041249], [9.214408, 1.5185, 12.610798], [9.770293, 0.0, 2.539946], [8.421959, 0.0, 8.101222], [7.027552, -0.0, 13.587471], [3.278752, 1.5185, 2.415207], [1.933077, 1.5185, 7.962886], [12.864109, 1.5185, 13.529003], [1.314293, 0.0, 3.165126], [12.242242, 0.0, 8.729146], [7.619435, 1.5185, 3.302626], [6.2784, 1.5185, 8.882268], [5.036627, 0.0, 4.036229], [3.694012, 0.0, 9.596065], [11.42377, 1.5185, 4.199682], [10.076888, 1.5185, 9.773543], [9.299278, 0.0, 5.04794], [7.95665, -0.0, 10.606291], [2.874311, 1.5185, 4.842364], [13.79284, 1.5185, 10.401844], [7.707076, -0.0, 1.756402], [6.348755, 0.0, 7.345749], [4.935508, -0.0, 12.891761], [1.45743, 1.5185, 1.783285], [12.390424, 1.5185, 7.328014], [11.05672, 1.5185, 12.880854], [3.157547, 0.0, 3.745906], [1.809059, 0.0, 9.307192], [9.552641, 1.5185, 3.932485], [8.211096, 1.5185, 9.504665], [10.991367, -0.0, 1.204885], [9.666367, 0.0, 6.78493], [8.3222, -0.0, 12.336], [4.598784, 1.5185, 1.097518], [3.244955, 1.5185, 6.630279], [14.14988, 1.5185, 12.188834], [12.310589, 0.0, 4.459365], [10.967508, -0.0, 10.018616], [6.050136, 1.5185, 4.33208], [4.703624, 1.5185, 9.890139], [10.111447, 0.0, 17.375647], [8.692598, 0.0, 22.995718], [3.928041, 1.5185, 17.363946], [14.826598, 1.5185, 22.995718], [13.949541, 0.0, 18.187448], [12.573772, 0.0, 23.839881], [7.815541, 1.5185, 18.187448], [6.426219, 1.5185, 23.800788], [5.483473, 0.0, 19.202706], [16.380633, 0.0, 24.867001], [11.617473, 1.5185, 19.202706], [10.217799, 1.5185, 24.819346], [10.905039, -0.0, 14.240113], [9.561334, 0.0, 19.920098], [8.150773, -0.0, 25.53637], [4.834446, 1.5185, 14.419237], [15.695334, 1.5185, 19.920098], [14.341888, 1.5185, 25.556215], [14.706976, -0.0, 15.263012], [13.363265, 0.0, 20.935356], [11.920881, -0.0, 26.541856], [8.659426, 1.5185, 15.364128], [7.229265, 1.5185, 20.935356], [5.882755, 1.5185, 26.562312], [6.39848, 0.0, 16.141133], [4.966822, 0.0, 21.766138], [15.9808, 0.0, 27.506188], [12.468721, 1.5185, 16.115249], [11.100822, 1.5185, 21.766138], [9.615903, 1.5185, 27.346533], [15.860703, 0.0, 18.515337], [14.510631, 0.0, 24.156622], [9.726703, 1.5185, 18.515337], [8.319136, 1.5185, 24.143155], [12.782339, -0.0, 14.93861], [11.452104, 0.0, 20.607467], [10.020782, -0.0, 26.201695], [6.778609, 1.5185, 15.006173], [5.318104, 1.5185, 20.607467], [16.229195, 1.5185, 26.315762], [6.828362, 0.0, 17.91359], [5.435703, 0.0, 23.538963], [12.946026, 1.5185, 17.895413], [11.569703, 1.5185, 23.538963], [9.644938, 0.0, 15.606933], [8.223717, 0.0, 21.222893], [6.854735, 0.0, 26.89344], [3.415996, 1.5185, 15.616853], [14.357717, 1.5185, 21.222893], [12.931039, 1.5185, 26.752936]]}}, "run_times": ["r²SCAN relaxation of a strained layer in the DFT code, 2 runs (20 atoms): 33 to 54 s each on 16 vCPUs (Intel Xeon).", "r²SCAN bands and permittivity of a strained layer in the DFT code, 2 runs (20 atoms): 63 to 94 s each on 16 vCPUs (AMD EPYC, Intel Xeon).", "r²SCAN, HSE06, dielectric-dependent hybrid and spin–orbit levels of a strained layer in the DFT code, 2 runs (20 atoms): 67 to 77 s each on 16 vCPUs (AMD EPYC).", "r²SCAN relaxation of the superlattice (100 atoms): 72 s on 16 vCPUs (AMD EPYC)."]}